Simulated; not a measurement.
{"formula": "V2GaC", "space_group": "P6_3/mmc", "property": "dilute substitutional solute", "of": {"solute": "Si"}, "method": {"name": "r²SCAN supercell, relaxed in a fixed cell and corrected for its strain", "program": "dft", "known_error": "In pure non-magnetic metals, plain r²SCAN missed 22 measured heats of solution by 0.13 eV on average and up to 0.5, 32 changes of volume by 0.6 Å³ and up to 3.8, with transition metals' the worst, and 18 bindings with a vacancy by 0.07 eV and up to 0.2, and all three heats at saturation were 0.3 to 0.7 eV too high; no compound was checked."}, "notes": ["One atom of Si took the place of one of Ga or V or C in a supercell of 96 atoms that repeats every 10.1 Å, and the atoms were relaxed in the fixed cell. Each of three unlike sites was calculated."], "values": {"replaces": "Ga", "heat_of_solution_from_its_element_eV": -0.6, "chemical_potential_of_the_replaced_atom_for_that_heat_from_its_element_eV": -0.66, "heat_of_solution_at_saturation_eV": 0.22, "change_of_volume_Å3_per_solute_atom": -2.6}, "structure": {"cell": {"a": 2.916, "c": 12.786}, "sites": [["V", "4f", "1/3", "2/3", 0.586], ["Ga", "2c", "1/3", "2/3", 0.25], ["C", "2a", 0, 0, 0]], "relaxed_in": "r²SCAN", "starting_structure": "a calculated one from the Materials Project"}, "ground_state": {"method": "r²SCAN", "program": "dft", "energy_above_hull_meV_per_atom": 0, "magnetic_order": "none"}, "notes_on_the_results": {"notes": ["Its heat of solution on Ga is −0.60 eV, counted from Si (space group Fd-3m), so dissolving it gives off heat. That is for the growth of the host that favours the solute most, with a chemical potential, counted from the element at 0 K, of −0.66 eV for Ga, in equilibrium with solid V₂C from the Materials Project. The heat would be 1.99 eV on V and 2.47 eV on C, in the growth that favours each. So those differences needn't be site preferences. The Si prefers the site of Ga to that of C by 3.18 eV where the host is grown poorest in Ga, the site of Ga to that of V by 1.94 eV where it is poorest in V, and the site of Ga to that of C by 2.73 eV where it is poorest in C. At saturation the heat on Ga is 0.22 eV, with chemical potentials, counted from the elements at 0 K, of −0.29 eV for Si and −0.12 eV for Ga, in equilibrium with solid V₃GaC₂ from OQMD, solid SiC from the Materials Project and solid V₁₀Si₆C (structure by analogy). That heat depends on how stable solid V₃GaC₂ and solid V₁₀Si₆C really are, for which only a predicted structure was used. The higher the heat at saturation, the less dissolves.", "With the Si on Ga, relaxing moves the nearest atoms: 6 V by 0.04 Å inwards; 6 Ga by 0.02 Å outwards. The Si stays on the site, and as nearest neighbours has 6 V at 2.65 Å and 6 Ga at 2.94 Å. By the cell's stress and the host's bulk modulus, each atom of Si would shrink the crystal by 2.6 Å³, or 22% of a mean atom's volume. This state has no moments, and no run started with one on the solute.", "On V the Si would change the volume by −0.3 Å³, and has 3 C at 1.94 Å. On C it would change the volume by +11.2 Å³, and has 6 V at 2.21 Å.", "No site between the atoms was calculated. Each cell was relaxed again after the Si had been pushed 0.3 Å off its place, so that no symmetry could hold it. That gained no more than 0.02 eV. A lower form may still have been missed. Zero-point motion and the entropy of vibrations are left out."]}, "run_times": {"this_property": ["Choice of a supercell: 3 s on 16 vCPUs (AMD EPYC).", "r²SCAN single point (8 atoms, 2,160 k-points): 11 s on 4 vCPUs (Intel Xeon 6975P-C).", "r²SCAN single point, 2 runs (8 atoms, 2,160 k-points): 15 to 16 s each on 4 vCPUs (AMD EPYC).", "r²SCAN single point, 6 runs (96 atoms): from 70 s (3×3×3 k-mesh, spin-polarised) to 2.5 min (180 k-points) on 16 vCPUs (AMD EPYC), summing to 11 min.", "r²SCAN relaxation in a fixed cell, 9 runs (96 atoms, 3×3×3 k-mesh): from 42 s (4 steps) to 3.9 min (5 steps) on 16 vCPUs (AMD EPYC), summing to 16 min.", "Together these used 7.4 vCPU-hours.", "Its runs, timed or not, include those on the perfect crystal, but not any shared ones behind its elements' energies and its competing phases."]}}